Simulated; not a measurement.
{"material": "Pm-3m LaZn(110) on P4/nmm InBi(001)", "family": "joints between two conductors", "design": {"substrate": "InBi", "film": "LaZn", "fit": 1}, "method": "One abrupt interface between two stoichiometric slabs in vacuum, at 0 K, with the film strained to the substrate. Indices are on the axes of each space group's standard setting. Each crystal was relaxed beforehand in r²SCAN+rVV10 in VASP. The learned potential PET-MAD ranked its faces and endings, and with D3 chose the arrangement, and but for magnetic metals and some other magnets set the film's thinning and inner displacements and each slab's far face, which DFT holds as they are. r²SCAN+rVV10 in our DFT code (PAW, 480 eV, dipole correction) relaxed up to 6 Å on each side of the interface, and the same atoms of each slab alone, for up to three pairs of endings. The values are those of the pair with the highest work of separation less the cost of its two cuts, which is the potential's less what the bare slabs gain in DFT.", "check_against_measurements": {"summary": "The works were compared with published values for 30 pairs. The 6 pairs of solid elements, whose values rest on estimated surface energies, were 0.27 J/m² off (root mean square), but the 24 of a metal on a carbide, nitride or boride, mostly measured as liquid drops and then raised by 28% (the median by which the solid metals' calculated surface energies exceed their liquids' measured surface tensions), were 1.3 J/m² too high on average, and their differences hardly beat predicting none (1.15 against 1.26 J/m²). The work functions of 41 faces, nearly all of elements, were 0.31 eV off, and 0.11 eV too low on average. Works between other compounds, and the distance, are unchecked. About a fifth of the library was added after this comparison: most of its magnets, ordered alloys and semimetals, every crystal of over 24 atoms, and those with Pr, Nd or a noble gas.", "properties": {"work of separation": {"bar": "missed, with an error in a change of 1.18 J/m², against a bar of 0.45 and 1.44 for predicting no change", "least_change_taken_as_resolved": "1.45 J/m²"}, "contact potential": {"bar": "missed, with an error in a change of 0.41 eV, against a bar of 0.30 and 0.82 for predicting no change", "least_change_taken_as_resolved": "0.45 eV"}}}, "warnings": ["Nothing tests how far the two crystals would react in time, or whether this interface could be grown. Other faces, endings or oxygen contents can give very different values."], "caution": "Some of these results are doubtful; see the notes after them.", "substrate": {"formula": "InBi", "space_group": "P4/nmm", "lattice_lengths_A": [4.867, 4.867, 5.165], "face": "(001)", "cells_in_the_ending": 1, "outer_planes_before_relaxing": "Bi, In₂ at 1.9 Å", "on_the_relaxed_bare_face": "each element's outermost atom lies at a depth of 0.0 Å for Bi and 1.8 Å for In", "bare_work_function_eV": 4.45}, "film": {"formula": "LaZn", "space_group": "Pm-3m", "lattice_lengths_A": [3.736, 3.736, 3.736], "face": "(110)", "cells_in_the_ending": 1, "outer_planes_before_relaxing": "LaZn, LaZn at 2.6 Å", "on_the_relaxed_bare_face": "each element's outermost atom lies at a depth of 0.0 Å for La and 0.0 Å for Zn", "note": "The lattice lengths are the unstrained crystal's, and the bare levels the strained film's.", "bare_work_function_eV": 3.23}, "fit": "6 cells of LaZn(110) on 5 of InBi(001), with [001] along [120], in 118.5 Å² and 120 atoms; the film is strained by +3.0% and −2.9% in the plane and +0.5% along its normal", "values": {"work_of_separation_J_per_m2": 1.76, "shortest_distance_across_A": 2.8, "contact_potential_eV": -1.22}, "standard_errors": {}, "definitions": {"work_of_separation_J_per_m2": "The energy to part the interface into two relaxed slabs, with the film still strained.", "shortest_distance_across_A": "The shortest distance between an atom of the substrate and one of the film.", "contact_potential_eV": "The film's work function less the substrate's, on the bare faces that join."}, "search": ["the learned potential PET-MAD, with D3's dispersion, relaxed 32 placings, and has a work of separation of 1.59 J/m² for this one", "InBi ends, before relaxing and in one cell of its face, in Bi, In₂ at 1.9 Å", "LaZn ends, before relaxing and in one cell of its face, in LaZn, LaZn at 2.6 Å"], "other_endings": [], "bonding": "shortest distance across 2.80 Å (Zn–Bi, the film's atom first); contacts within 1.17 times their covalent radii and 0.7 Å of both atoms' shortest: Zn–Bi 5.9 per nm² at 2.80–3.09 Å, Zn–In 1.7 per nm² at 2.84–3.02 Å, La–Bi 17.7 per nm² at 3.16–3.82 Å, La–In 15.2 per nm² at 3.25–3.98 Å", "structure": {"cell_A": [[4.867, 9.735, 0.0], [-9.735, 4.867, 0.0], [0.0, 0.0, 40.32]], "symbols": "Bi In In Bi Bi In In Bi Bi In In Bi Bi In In Bi Bi In In Bi Bi In In Bi Bi In In Bi Bi In In Bi Bi In In Bi Bi In In Bi Bi In In Bi Bi In In Bi Bi In In Bi Bi In In Bi Bi In In Bi La Zn La Zn La Zn La Zn La Zn La Zn La Zn La Zn La Zn La Zn La Zn La Zn La Zn La Zn La Zn La Zn La Zn La Zn La Zn La Zn La Zn La Zn La Zn La Zn La Zn La Zn La Zn La Zn La Zn La Zn", "substrate_atoms": 60, "positions_from_the_learned_potential_A": [[-4.85, 7.31, 6.93], [-4.86, 4.87, 8.72], [-2.42, 7.3, 8.72], [-2.43, 4.87, 10.6], [-4.87, 7.3, 11.93], [-4.87, 4.87, 13.82], [-2.43, 7.3, 13.82], [-2.43, 4.87, 15.72], [-4.86, 7.64, 17.4], [-5.19, 4.81, 18.88], [-2.06, 6.6, 18.57], [-4.64, 4.34, 21.96], [-4.85, 12.18, 6.93], [-4.86, 9.74, 8.72], [-2.42, 12.17, 8.72], [-2.43, 9.74, 10.6], [-4.87, 12.17, 11.93], [-4.87, 9.73, 13.82], [-2.43, 12.17, 13.82], [-2.43, 9.73, 15.72], [-4.67, 12.21, 16.92], [-5.29, 10.2, 19.06], [-2.31, 11.99, 18.74], [-1.87, 9.38, 20.26], [0.01, 2.44, 6.93], [-9.73, 4.87, 8.72], [-7.29, 7.3, 8.72], [-7.3, 4.87, 10.6], [-0.0, 2.43, 11.93], [0.0, 0.0, 13.82], [-7.3, 7.3, 13.82], [-7.3, 4.87, 15.72], [0.01, 2.79, 17.73], [4.04, 9.66, 18.54], [-7.41, 7.09, 19.46], [-8.42, 4.31, 20.68], [0.01, 7.31, 6.93], [0.0, 4.87, 8.72], [2.45, 7.3, 8.72], [2.43, 4.87, 10.6], [0.0, 7.3, 11.93], [-0.0, 4.87, 13.82], [2.43, 7.3, 13.82], [2.43, 4.87, 15.72], [-0.07, 7.44, 16.6], [-1.0, 4.3, 20.25], [1.42, 5.7, 18.82], [-6.96, 9.37, 21.84], [-4.85, 2.44, 6.93], [0.0, 9.74, 8.72], [-2.42, 2.44, 8.72], [2.43, 9.74, 10.6], [-4.87, 2.43, 11.93], [-0.0, 9.73, 13.82], [-2.43, 2.43, 13.82], [2.43, 9.73, 15.72], [-4.58, 2.48, 17.18], [1.12, 8.84, 19.12], [-2.85, 2.05, 19.54], [2.8, 8.79, 21.88], [-7.37, 5.62, 33.39], [-0.88, 12.52, 33.32], [-4.94, 4.4, 30.73], [-3.32, 13.73, 30.85], [-7.38, 5.62, 28.15], [-0.89, 12.52, 28.15], [-4.67, 4.37, 25.43], [-3.29, 13.7, 25.46], [-7.24, 6.36, 22.99], [-2.03, 12.97, 23.34], [-2.5, 3.19, 33.39], [3.99, 10.08, 33.32], [-0.07, 1.97, 30.73], [1.55, 11.3, 30.85], [-2.51, 3.19, 28.15], [3.98, 10.08, 28.15], [-0.16, 2.06, 25.71], [1.4, 11.37, 25.41], [-1.94, 2.35, 22.73], [-4.7, 14.3, 23.42], [-4.13, 12.11, 33.39], [-2.5, 9.27, 33.32], [-1.7, 10.89, 30.73], [-4.94, 10.49, 30.85], [-4.13, 12.11, 28.15], [-2.51, 9.27, 28.15], [-1.69, 10.71, 25.56], [-5.0, 10.98, 25.38], [-4.21, 11.18, 22.25], [-2.22, 8.65, 22.99], [0.74, 9.68, 33.39], [2.37, 6.84, 33.32], [3.17, 8.46, 30.73], [-0.07, 8.06, 30.85], [0.73, 9.68, 28.15], [2.35, 6.84, 28.15], [2.83, 8.73, 25.51], [-0.24, 7.69, 25.16], [0.15, 10.78, 22.37], [2.78, 6.64, 23.57], [-5.75, 8.86, 33.39], [-4.12, 6.03, 33.32], [-3.32, 7.65, 30.73], [-6.56, 7.24, 30.85], [-5.76, 8.87, 28.15], [-4.13, 6.03, 28.15], [-3.54, 7.85, 25.48], [-6.45, 6.98, 25.75], [-4.35, 7.4, 20.76], [-2.68, 5.97, 23.18], [-0.88, 6.43, 33.39], [0.74, 3.59, 33.32], [1.55, 5.21, 30.73], [-1.69, 4.81, 30.85], [-0.89, 6.43, 28.15], [0.73, 3.59, 28.15], [1.83, 4.89, 25.63], [-1.39, 5.08, 25.17], [0.08, 6.83, 21.9], [0.32, 4.05, 23.12]], "relaxed_positions_A": [[-4.85, 7.31, 6.93], [-4.86, 4.87, 8.72], [-2.42, 7.3, 8.72], [-2.43, 4.87, 10.6], [-4.87, 7.3, 11.93], [-4.87, 4.87, 13.82], [-2.43, 7.3, 13.82], [-2.43, 4.87, 15.72], [-4.99, 7.96, 17.4], [-5.19, 4.96, 18.01], [-2.4, 6.74, 18.53], [-3.96, 5.93, 23.38], [-4.85, 12.18, 6.93], [-4.86, 9.74, 8.72], [-2.42, 12.17, 8.72], [-2.43, 9.74, 10.6], [-4.87, 12.17, 11.93], [-4.87, 9.73, 13.82], [-2.43, 12.17, 13.82], [-2.43, 9.73, 15.72], [-4.88, 12.35, 17.78], [-6.08, 10.13, 19.37], [-2.23, 11.32, 18.67], [-2.13, 8.87, 20.97], [0.01, 2.44, 6.93], [-9.73, 4.87, 8.72], [-7.29, 7.3, 8.72], [-7.3, 4.87, 10.6], [0.0, 2.43, 11.93], [0.0, 0.0, 13.82], [-7.3, 7.3, 13.82], [-7.3, 4.87, 15.72], [-0.12, 2.59, 17.79], [5.24, 9.89, 19.49], [-8.44, 8.18, 20.57], [-6.59, 4.39, 20.77], [0.01, 7.31, 6.93], [0.0, 4.87, 8.72], [2.45, 7.3, 8.72], [2.43, 4.87, 10.6], [0.0, 7.3, 11.93], [0.0, 4.87, 13.82], [2.43, 7.3, 13.82], [2.43, 4.87, 15.72], [-0.16, 7.41, 16.67], [-1.54, 5.42, 21.02], [0.73, 5.48, 18.7], [-6.33, 9.37, 23.16], [-4.85, 2.44, 6.93], [0.0, 9.74, 8.72], [-2.42, 2.44, 8.72], [2.43, 9.74, 10.6], [-4.87, 2.43, 11.93], [0.0, 9.73, 13.82], [-2.43, 2.43, 13.82], [2.43, 9.73, 15.72], [-4.34, 2.06, 17.72], [0.86, 8.91, 18.96], [-2.22, 2.74, 19.82], [3.35, 9.77, 22.03], [-7.56, 6.16, 33.74], [-1.07, 13.06, 33.67], [-5.13, 4.95, 31.08], [-3.51, 14.28, 31.2], [-7.57, 6.16, 28.5], [-1.08, 13.06, 28.5], [-5.58, 4.87, 25.94], [-4.06, 14.71, 26.08], [-8.21, 6.1, 23.15], [-1.53, 12.89, 23.3], [-2.69, 3.73, 33.74], [3.8, 10.62, 33.67], [-0.27, 2.51, 31.08], [1.36, 11.84, 31.2], [-2.7, 3.73, 28.5], [3.79, 10.63, 28.5], [-0.48, 2.86, 26.0], [1.26, 12.2, 25.94], [-2.33, 3.14, 23.23], [-3.83, 12.92, 24.48], [-4.32, 12.65, 33.74], [-2.69, 9.81, 33.67], [-1.89, 11.44, 31.08], [-5.13, 11.03, 31.2], [-4.33, 12.65, 28.5], [-2.7, 9.81, 28.5], [-1.64, 11.18, 25.78], [-5.13, 11.28, 25.93], [-4.06, 11.75, 21.46], [-0.88, 8.96, 23.5], [0.55, 10.22, 33.74], [2.17, 7.38, 33.67], [2.98, 9.0, 31.08], [-0.26, 8.6, 31.2], [0.54, 10.22, 28.5], [2.16, 7.38, 28.5], [2.52, 9.37, 25.48], [-0.59, 8.24, 25.77], [0.07, 11.12, 21.27], [3.61, 7.22, 23.77], [-5.94, 9.41, 33.74], [-4.31, 6.57, 33.67], [-3.51, 8.19, 31.08], [-6.75, 7.79, 31.2], [-5.95, 9.41, 28.5], [-4.33, 6.57, 28.5], [-3.84, 8.42, 25.5], [-7.05, 7.72, 25.87], [-5.04, 7.36, 20.69], [-1.06, 6.32, 23.86], [-1.07, 6.97, 33.74], [0.55, 4.13, 33.67], [1.36, 5.76, 31.08], [-1.89, 5.35, 31.2], [-1.08, 6.98, 28.5], [0.54, 4.14, 28.5], [1.44, 5.77, 25.68], [-2.37, 5.46, 25.89], [1.27, 7.12, 21.75], [0.46, 4.25, 23.13]], "largest_force_eV_per_A": 0.051}, "notes_on_the_results": {"warnings": ["The joined cell has rearranged, moving an atom of Bi in InBi by 3.1 Å and an atom of Zn in LaZn by 3.6 Å, and another search could end elsewhere.", "The crystals have begun to react or mix, and the values include that. These atoms have lost at least half of their shortest bonds to their own crystal, and are bonded to the other: 3 Bi of InBi (from In to Zn), 1 La of LaZn (from Zn to In) and 2 La of LaZn (from Zn to Bi).", "The calculated cell of InBi differs in shape from its measured one by over 5%, so the fit and the strains may not be the real crystal's.", "In the joined cell, through much of the slab of InBi, some distances between neighbours have changed by about 0.6 Å beyond any strain, so it may no longer have the structure that is named.", "In the joined cell, through much of the slab of LaZn, some distances between neighbours have changed by about 0.8 Å beyond any strain, so it may no longer have the structure that is named."]}, "run_times": ["structure search with the learned potential PET-MAD and D3 (120 atoms): 233 s on 16 vCPUs (Intel Xeon).", "r²SCAN+rVV10 relaxation of a slab in our DFT code, 4 runs (60 to 120 atoms): 31 to 1,420 s each on 16 vCPUs (AMD EPYC).", "r²SCAN+rVV10 single point of a slab in our DFT code (120 atoms): 251 s on 60 vCPUs (Intel Xeon).", "r²SCAN+rVV10 single point of a slab in our DFT code, 2 runs (60 atoms): 39 to 81 s each on 16 vCPUs (AMD EPYC, Intel Xeon)."]}